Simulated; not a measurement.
{"formula": "Na2Mg5(PO4)4", "space_group": "P-1", "property": "spin–orbit splittings at the band edges", "method": {"name": "r²SCAN with spin–orbit coupling", "program": "dft", "known_error": "In our tests on 11 semiconductors with no atom heavier than tellurium, r²SCAN's split-off energies were typically 5% under the measured ones (in Carrier and Wei, arXiv:cond-mat/0403409), while its gaps are usually too narrow, and its spin splittings have had only one test against measurement (Sakano et al., arXiv:1205.3005)."}, "notes": ["The bands, and so the gap, were made self-consistent with spin–orbit coupling, with no atom moved.", "The crystal has an inversion, which with time reversal keeps every level twofold, so no band's spins are split.", "Coordinates of k are in the reciprocal axes of the conventional cell.", "The remaining notes are on the crystal's structure and ground state.", "The gap in r²SCAN is typically 20 to 30% too narrow, by our tests."], "structure": {"cell": {"a": 5.16, "b": 7.915, "c": 8.103, "alpha": 110.57, "beta": 90.43, "gamma": 101.9}, "sites": [["Na", "2i", 0.4355, 0.9646, 0.704], ["Mg", "1a", 0, 0, 0], ["Mg", "2i", 0.0931, 0.2547, 0.7802], ["Mg", "2i", 0.3631, 0.5924, 0.3277], ["P", "2i", 0.1321, 0.2116, 0.4302], ["P", "2i", 0.3817, 0.6982, 0.9708], ["O", "2i", 0.0679, 0.0289, 0.2667], ["O", "2i", 0.1138, 0.754, 0.4684], ["O", "2i", 0.2426, 0.6736, 0.134], ["O", "2i", 0.2587, 0.8303, 0.9145], ["O", "2i", 0.2661, 0.3693, 0.3768], ["O", "2i", 0.3181, 0.2171, 0.9683], ["O", "2i", 0.328, 0.1844, 0.5627], ["O", "2i", 0.3429, 0.5068, 0.8242]], "relaxed_in": "r²SCAN", "starting_structure": "a measured one from the Crystallography Open Database"}, "values": {"r²SCAN_gap_without_the_coupling_eV": 5.9, "r²SCAN_gap_with_the_coupling_eV": 5.9, "valence_top_at": "zone-boundary point k = (0, 0, 0.5)", "conduction_bottom_at": "Γ", "valence_spin_splitting_meV": 0, "valence_spin_splitting_coefficient_α_eV_Å": 0, "conduction_spin_splitting_meV": 0, "conduction_spin_splitting_coefficient_α_eV_Å": 0}, "ground_state": {"method": "r²SCAN", "program": "dft", "energy_above_hull_meV_per_atom": 0, "magnetic_order": "none"}, "notes_on_the_results": {"notes": ["Without the coupling, neither edge is a threefold level that lies clear of the other bands, so no split-off energy is given."]}, "run_times": {"this_property": ["r²SCAN+SOC single point with band energies (27 atoms, 36 k-points, with a search for the band edges over many further k-points): 23 s on 16 vCPUs (AMD EPYC)."]}}